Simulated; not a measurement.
{"formula": "Sn2MoO6", "space_group": "P4_2/mnm", "property": "Bader charges", "method": {"name": "r²SCAN+U (U = 2.7 eV on Mo), with Bader's analysis of the density", "program": "our DFT code", "known_error": "In our tests on over 100 crystals, our DFT code's and VASP's mean charges of an element differed by 0.01 e in the median, and by about 0.3 e at most, in perchlorates, where our DFT code's match a calculation with all the electrons."}, "notes": ["A Bader charge is not an oxidation state: in a salt it's usually smaller, and in an alloy it also counts how the atoms share the space.", "Our own script averages the atoms' charges, and gives any maximum of the density on a bond between two like atoms of a non-metal or metalloid to those atoms.", "The values leave out spin–orbit coupling.", "The remaining notes are on the crystal's structure and ground state.", "The gap in r²SCAN+U may be too narrow, but a U on Mo or W can also open a gap in a crystal that is really a metal.", "r²SCAN+U can choose the wrong magnetic order, or give one to a crystal that really has none."], "structure": {"cell": {"a": 4.725, "c": 9.626}, "sites": [["Sn", "4e", 0, 0, 0.3329], ["Mo", "2a", 0, 0, 0], ["O", "4f", 0.3011, 0.3011, 0], ["O", "8j", 0.3061, 0.3061, 0.3344]], "relaxed_in": "r²SCAN+U (U = 2.7 eV on Mo)", "starting_structure": "a calculated one from the Alexandria database"}, "values": {"mean_charges_e": {"Sn": 2.61, "Mo": 2.43, "O": -1.27}, "mean_basin_volumes_Å3": {"Sn": 9.9, "Mo": 10.6, "O": 12.8}}, "ground_state": {"method": "r²SCAN+U", "program": "our DFT code", "energy_above_hull_meV_per_atom": 17, "magnetic_order": "antiferromagnetic"}, "run_times": {"this_property": ["Our DFT code, r²SCAN+U single point with Bader charges (36 atoms, 96 k-points, spin-polarised): 38 s on 16 vCPUs (AMD EPYC)."]}}